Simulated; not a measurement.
{"material": "monolayer BiOCl on TaSe₂", "family": "contacts to monolayer semiconductors", "design": {"channel": "BiOCl", "contact": "TaSe2", "face": null}, "system": "monolayer BiOCl on TaSe₂", "channel": "BiOCl", "contact": "TaSe₂", "contact_structure": "2H", "contact_face": "(0001)", "method": "One unstrained sheet on a slab of the contact, relaxed in r²SCAN+rVV10 by our DFT code, with 0.1 eV of Gaussian smearing, from a structure that the learned potential PET-MAD had chosen and relaxed. The Fermi level and the electrostatic potential are from r²SCAN+rVV10 single points in our DFT code. The work of separation is from r²SCAN+rVV10 single points on the whole and its two parts, in our DFT code. The free sheet's HSE06 band edges, from our DFT code, with spin–orbit shifts from HSE06 runs with and without the coupling in our DFT code, are placed by the electrostatic potential at the sheet's innermost atoms. The values are the cells' weighted mean. The contact's top face has distorted and its underside hasn't, so the change in the vacuum level is counted from that top face, with the sheet removed and the contact's atoms left in place. That face's work function is from a single point on each bare slab, in r²SCAN+rVV10 in our DFT code, and wasn't checked against experiment. The check against measurements used spin–orbit shifts from r²SCAN+rVV10 in VASP, and wasn't repeated with the shifts that are used here.", "check_against_measurements": {"summary": "Against published spectra of 18 monolayers on clean conductors (such as those of Bruix et al.), hole barriers were 0.20 eV off (root mean square, and 0.64 at worst), and the change from one channel to another 0.13 eV off, while three monolayer transistors' electron barriers (Xing et al. and Liu et al.) were 0.16 to 0.63 eV under the calculated ones. The change from one contact to another is much less sure: in those spectra it was 0.23 eV off, no better than predicting no change (0.20), and in devices, mostly of thicker flakes that were calculated as one sheet, it was 0.34 eV off against 0.42, a gain that rests on one laboratory's series, with only 5 of 14 large calculated changes measured at half their size or more. One more measured contact gave no result, as its relaxation didn't settle. A later comparison, with one spectrum each of MoSSe, WSSe, PtTe₂, phosphorene, arsenene and PbI₂ (such as that of Sakano et al.), was worse: their hole barriers were 0.38 eV off (0.73 for phosphorene), and a change of channel 0.41 eV, against 0.73 for predicting none. Beyond those, only the dichalcogenides of Mo and W, PtSe₂, InSe and GaSe were compared. The other properties, the metallic compounds and most of the other contacts weren't.", "properties": {"electron barrier": {"bar": "missed, with an error of 0.23 eV in a change of contact in spectra, against 0.20 for predicting no change, though it met the bar in devices and, over all the spectra, for a change of channel", "least_change_taken_as_resolved": "0.45 eV"}, "hole barrier": {"bar": "missed, with an error of 0.23 eV in a change of contact in spectra, against 0.20 for predicting no change, though it met the bar in devices and, over all the spectra, for a change of channel", "least_change_taken_as_resolved": "0.45 eV"}}, "failed": {"a barrier's change between two contacts, against spectra": "an error in a change of 0.23 eV, against a bar of 0.40 and 0.20 for predicting no change, though it beat that against devices"}}, "limits": "This is an ideal, clean and static contact to an undoped sheet, unlike a metal that is evaporated straight onto one. The free sheet's edges are moved rigidly, which leaves out the contact's screening of the gap and the mixing of their states. Barriers read from transistors can be far lower. Only pure Fe, Co and Ni have spin, and no charge density wave is looked for, though a contact's free top layer can relax into one. The sheet can shift one thin slab's work function by up to about 0.3 eV.", "definitions": "The electron barrier is the sheet's conduction edge less the Fermi level, and the hole barrier the Fermi level less its valence edge. The spacing is between the two facing planes of atoms. The work of separation parts the two without letting either relax.", "free_sheet": {"structure": "matlockite type", "lattice_A": [3.851, 3.851], "ionisation_energy_eV": 8.152, "electron_affinity_eV": 4.731}, "values": {"electron_barrier_eV": 0.791, "hole_barrier_eV": 2.631, "work_function_of_slab_underside_eV": 5.593, "work_function_of_bare_top_face_eV": 5.565, "vacuum_level_change_on_adding_sheet_eV": -0.019, "rigid_work_of_separation_J_per_m2": 0.228, "spacing_between_outer_planes_A": 3.296}, "cells": [{"contact_thickness": "2 layers", "contact_strains": [0.0104, -0.0217], "area_A2": 163.17, "weight": 0.583, "values": {"electron_barrier_eV": 0.782, "hole_barrier_eV": 2.64, "work_function_of_slab_underside_eV": 5.585, "work_function_of_bare_top_face_eV": 5.559, "vacuum_level_change_on_adding_sheet_eV": -0.021, "rigid_work_of_separation_J_per_m2": 0.229, "spacing_between_outer_planes_A": 3.297}, "largest_force_eV_per_A": 0.038, "structure_from_learned_potential": {"cell_A": [[3.851, 11.554, 0.0], [-11.554, 7.703, 0.0], [0.0, 0.0, 32.471]], "symbols": ["Bi", "Cl", "Bi", "O", "O", "Cl", "Bi", "Cl", "Bi", "O", "O", "Cl", "Bi", "Cl", "Bi", "O", "O", "Cl", "Bi", "Cl", "Bi", "O", "O", "Cl", "Bi", "Cl", "Bi", "O", "O", "Cl", "Bi", "Cl", "Bi", "O", "O", "Cl", "Bi", "Cl", "Bi", "O", "O", "Cl", "Bi", "Cl", "Bi", "O", "O", "Cl", "Bi", "Cl", "Bi", "O", "O", "Cl", "Bi", "Cl", "Bi", "O", "O", "Cl", "Bi", "Cl", "Bi", "O", "O", "Cl", "Se", "Se", "Se", "Se", "Se", "Se", "Se", "Se", "Se", "Se", "Se", "Se", "Se", "Se", "Se", "Se", "Ta", "Ta", "Ta", "Ta", "Ta", "Ta", "Ta", "Ta", "Ta", "Ta", "Ta", "Ta", "Ta", "Ta", "Ta", "Ta", "Se", "Se", "Se", "Se", "Se", "Se", "Se", "Se", "Se", "Se", "Se", "Se", "Se", "Se", "Se", "Se", "Se", "Se", "Se", "Se", "Se", "Se", "Se", "Se", "Se", "Se", "Se", "Se", "Se", "Se", "Se", "Se", "Ta", "Ta", "Ta", "Ta", "Ta", "Ta", "Ta", "Ta", "Ta", "Ta", "Ta", "Ta", "Ta", "Ta", "Ta", "Ta", "Se", "Se", "Se", "Se", "Se", "Se", "Se", "Se", "Se", "Se", "Se", "Se", "Se", "Se", "Se", "Se"], "positions_A": [[-16.357, 21.192, 24.067], [-14.43, 23.109, 25.465], [-14.434, 23.109, 21.526], [-16.362, 23.11, 22.797], [-14.433, 21.186, 22.79], [-16.36, 21.159, 20.161], [-16.363, 25.036, 24.063], [-14.432, 26.959, 25.469], [-14.434, 26.962, 21.541], [-16.363, 26.964, 22.802], [-14.432, 25.036, 22.795], [-16.366, 25.038, 20.173], [-16.367, 28.883, 24.073], [-14.434, 30.814, 25.471], [-14.439, 30.813, 21.558], [-16.365, 30.816, 22.806], [-14.435, 28.887, 22.807], [-16.371, 28.911, 20.155], [-12.507, 17.334, 24.054], [-10.586, 19.261, 25.459], [-10.587, 19.254, 21.516], [-12.509, 19.26, 22.783], [-10.583, 17.336, 22.784], [-12.51, 17.344, 20.115], [-12.505, 21.185, 24.053], [-10.584, 23.11, 25.459], [-10.587, 23.117, 21.517], [-12.507, 23.112, 22.784], [-10.584, 21.187, 22.78], [-12.511, 21.195, 20.108], [-12.506, 25.037, 24.062], [-10.58, 26.961, 25.462], [-10.589, 26.969, 21.522], [-12.508, 26.962, 22.794], [-10.584, 25.037, 22.785], [-12.506, 25.025, 20.113], [-12.504, 28.891, 24.072], [-10.577, 30.813, 25.463], [-10.587, 30.815, 21.525], [-12.507, 30.811, 22.803], [-10.584, 28.888, 22.79], [-12.503, 28.857, 20.131], [-8.663, 13.483, 24.072], [-6.733, 15.41, 25.47], [-6.742, 15.409, 21.533], [-8.661, 15.409, 22.794], [-6.736, 13.485, 22.804], [-8.666, 13.507, 20.131], [-8.662, 17.335, 24.061], [-6.736, 19.26, 25.468], [-6.738, 19.26, 21.53], [-8.661, 19.26, 22.787], [-6.738, 17.334, 22.796], [-8.656, 17.343, 20.115], [-8.665, 21.187, 24.056], [-6.738, 23.113, 25.467], [-6.735, 23.106, 21.528], [-8.66, 23.112, 22.786], [-6.735, 21.187, 22.795], [-8.649, 21.178, 20.114], [-8.66, 25.038, 24.055], [-6.736, 26.965, 25.463], [-6.734, 26.954, 21.522], [-8.658, 26.963, 22.785], [-6.732, 25.04, 22.791], [-8.65, 25.034, 20.114], [0.828, 10.102, 16.929], [0.606, 6.729, 16.924], [0.37, 3.355, 16.916], [0.136, -0.019, 16.9], [-2.103, 12.024, 16.911], [-2.342, 8.644, 16.923], [-2.577, 5.27, 16.928], [-2.799, 1.909, 16.899], [-4.96, 13.961, 16.802], [-5.216, 10.602, 16.822], [-5.468, 7.228, 16.864], [-5.712, 3.846, 16.892], [-7.802, 15.854, 16.881], [-8.053, 12.484, 16.826], [-8.302, 9.123, 16.802], [-8.559, 5.766, 16.791], [-1.183, 10.252, 15.278], [-1.408, 6.874, 15.286], [-1.632, 3.526, 15.27], [1.981, 11.694, 15.262], [-4.044, 12.188, 15.173], [-4.304, 8.817, 15.208], [-4.558, 5.449, 15.239], [-0.956, 13.626, 15.252], [-6.962, 14.109, 15.161], [-7.19, 10.733, 15.137], [-7.412, 7.366, 15.139], [-3.798, 15.55, 15.152], [1.735, 8.348, 15.259], [1.464, 4.972, 15.231], [-10.337, 9.307, 15.21], [-6.741, 17.482, 15.19], [0.815, 10.104, 13.601], [0.571, 6.75, 13.593], [0.324, 3.375, 13.561], [0.08, 0.002, 13.544], [-2.028, 12.005, 13.56], [-2.279, 8.64, 13.592], [-2.536, 5.283, 13.6], [-2.783, 1.916, 13.605], [-4.954, 13.942, 13.496], [-5.175, 10.569, 13.505], [-5.402, 7.198, 13.522], [-5.637, 3.829, 13.541], [-7.873, 15.883, 13.527], [-8.116, 12.51, 13.506], [-8.354, 9.131, 13.493], [-8.586, 5.759, 13.498], [-0.401, 8.505, 10.332], [-0.642, 5.135, 10.332], [-0.883, 1.765, 10.332], [2.728, 9.95, 10.332], [-3.29, 10.431, 10.332], [-3.53, 7.061, 10.332], [-3.771, 3.691, 10.332], [-0.16, 11.875, 10.332], [-6.178, 12.357, 10.332], [-6.419, 8.987, 10.332], [-6.66, 5.617, 10.332], [-3.049, 13.801, 10.332], [-9.067, 14.282, 10.332], [-9.308, 10.912, 10.332], [-9.548, 7.542, 10.332], [-5.938, 15.727, 10.332], [-1.284, 10.271, 8.674], [-1.524, 6.901, 8.674], [-1.765, 3.53, 8.674], [1.846, 11.715, 8.674], [-4.172, 12.196, 8.674], [-4.413, 8.826, 8.674], [-4.654, 5.456, 8.674], [-1.043, 13.641, 8.674], [-7.061, 14.122, 8.674], [-7.302, 10.752, 8.674], [-7.542, 7.382, 8.674], [-3.932, 15.566, 8.674], [1.605, 8.345, 8.674], [1.364, 4.975, 8.674], [-10.431, 9.308, 8.674], [-6.82, 17.492, 8.674], [-0.401, 8.505, 7.0], [-0.642, 5.135, 7.0], [-0.883, 1.765, 7.0], [2.728, 9.95, 7.0], [-3.29, 10.431, 7.0], [-3.53, 7.061, 7.0], [-3.771, 3.691, 7.0], [-0.16, 11.875, 7.0], [-6.178, 12.357, 7.0], [-6.419, 8.987, 7.0], [-6.66, 5.617, 7.0], [-3.049, 13.801, 7.0], [-9.067, 14.282, 7.0], [-9.308, 10.912, 7.0], [-9.548, 7.542, 7.0], [-5.938, 15.727, 7.0]]}, "structure_after_dft": {"cell_A": [[3.851, 11.554, 0.0], [-11.554, 7.703, 0.0], [0.0, 0.0, 32.471]], "symbols": ["Bi", "Cl", "Bi", "O", "O", "Cl", "Bi", "Cl", "Bi", "O", "O", "Cl", "Bi", "Cl", "Bi", "O", "O", "Cl", "Bi", "Cl", "Bi", "O", "O", "Cl", "Bi", "Cl", "Bi", "O", "O", "Cl", "Bi", "Cl", "Bi", "O", "O", "Cl", "Bi", "Cl", "Bi", "O", "O", "Cl", "Bi", "Cl", "Bi", "O", "O", "Cl", "Bi", "Cl", "Bi", "O", "O", "Cl", "Bi", "Cl", "Bi", "O", "O", "Cl", "Bi", "Cl", "Bi", "O", "O", "Cl", "Se", "Se", "Se", "Se", "Se", "Se", "Se", "Se", "Se", "Se", "Se", "Se", "Se", "Se", "Se", "Se", "Ta", "Ta", "Ta", "Ta", "Ta", "Ta", "Ta", "Ta", "Ta", "Ta", "Ta", "Ta", "Ta", "Ta", "Ta", "Ta", "Se", "Se", "Se", "Se", "Se", "Se", "Se", "Se", "Se", "Se", "Se", "Se", "Se", "Se", "Se", "Se", "Se", "Se", "Se", "Se", "Se", "Se", "Se", "Se", "Se", "Se", "Se", "Se", "Se", "Se", "Se", "Se", "Ta", "Ta", "Ta", "Ta", "Ta", "Ta", "Ta", "Ta", "Ta", "Ta", "Ta", "Ta", "Ta", "Ta", "Ta", "Ta", "Se", "Se", "Se", "Se", "Se", "Se", "Se", "Se", "Se", "Se", "Se", "Se", "Se", "Se", "Se", "Se"], "positions_A": [[-16.368, 21.176, 24.043], [-14.444, 23.099, 25.427], [-14.44, 23.099, 21.512], [-16.371, 23.099, 22.779], [-14.442, 21.173, 22.776], [-16.364, 21.15, 20.162], [-16.371, 25.026, 24.043], [-14.444, 26.95, 25.428], [-14.44, 26.949, 21.517], [-16.371, 26.953, 22.78], [-14.441, 25.025, 22.778], [-16.376, 25.026, 20.168], [-16.373, 28.876, 24.043], [-14.444, 30.803, 25.429], [-14.445, 30.804, 21.521], [-16.372, 30.807, 22.78], [-14.443, 28.876, 22.779], [-16.383, 28.899, 20.168], [-12.517, 17.321, 24.036], [-10.595, 19.25, 25.427], [-10.593, 19.247, 21.499], [-12.518, 19.249, 22.771], [-10.593, 17.326, 22.77], [-12.52, 17.33, 20.124], [-12.515, 21.172, 24.038], [-10.593, 23.1, 25.427], [-10.594, 23.101, 21.501], [-12.517, 23.1, 22.772], [-10.593, 21.175, 22.768], [-12.52, 21.181, 20.124], [-12.514, 25.024, 24.041], [-10.591, 26.95, 25.427], [-10.593, 26.953, 21.502], [-12.517, 26.948, 22.775], [-10.593, 25.024, 22.77], [-12.515, 25.016, 20.123], [-12.516, 28.877, 24.043], [-10.591, 30.801, 25.426], [-10.591, 30.802, 21.508], [-12.518, 30.8, 22.779], [-10.593, 28.875, 22.773], [-12.51, 28.851, 20.14], [-8.671, 13.472, 24.044], [-6.741, 15.398, 25.428], [-6.746, 15.4, 21.516], [-8.669, 15.4, 22.775], [-6.744, 13.472, 22.78], [-8.68, 13.493, 20.139], [-8.672, 17.325, 24.041], [-6.743, 19.25, 25.428], [-6.746, 19.25, 21.512], [-8.67, 19.25, 22.772], [-6.746, 17.324, 22.778], [-8.672, 17.332, 20.118], [-8.671, 21.177, 24.038], [-6.744, 23.103, 25.428], [-6.744, 23.102, 21.508], [-8.669, 23.101, 22.772], [-6.745, 21.176, 22.778], [-8.664, 21.171, 20.12], [-8.669, 25.028, 24.036], [-6.745, 26.955, 25.428], [-6.741, 26.95, 21.501], [-8.667, 26.952, 22.77], [-6.742, 25.03, 22.774], [-8.66, 25.024, 20.123], [0.766, 10.151, 16.861], [0.593, 6.762, 16.838], [0.313, 3.376, 16.926], [0.08, 0.019, 16.899], [-2.141, 12.072, 16.901], [-2.37, 8.664, 16.823], [-2.59, 5.274, 16.875], [-2.849, 1.94, 16.891], [-4.986, 13.984, 16.783], [-5.276, 10.657, 16.842], [-5.482, 7.24, 16.796], [-5.722, 3.86, 16.86], [-7.824, 15.879, 16.804], [-8.112, 12.516, 16.797], [-8.387, 9.16, 16.821], [-8.582, 5.784, 16.727], [-1.273, 10.365, 15.203], [-1.448, 6.852, 15.216], [-1.635, 3.48, 15.212], [1.96, 11.786, 15.206], [-4.045, 12.175, 15.144], [-4.409, 8.95, 15.166], [-4.58, 5.437, 15.185], [-0.95, 13.627, 15.194], [-6.959, 14.078, 15.128], [-7.248, 10.704, 15.123], [-7.48, 7.502, 15.114], [-3.802, 15.54, 15.119], [1.702, 8.446, 15.2], [1.399, 4.884, 15.182], [-10.411, 9.352, 15.169], [-6.796, 17.62, 15.152], [0.764, 10.155, 13.555], [0.572, 6.771, 13.575], [0.278, 3.386, 13.467], [0.037, 0.038, 13.468], [-2.095, 12.064, 13.474], [-2.332, 8.659, 13.58], [-2.562, 5.277, 13.543], [-2.835, 1.943, 13.526], [-4.982, 13.966, 13.466], [-5.249, 10.634, 13.448], [-5.441, 7.22, 13.526], [-5.67, 3.85, 13.487], [-7.87, 15.9, 13.525], [-8.156, 12.531, 13.491], [-8.422, 9.173, 13.439], [-8.604, 5.782, 13.51], [-0.401, 8.505, 10.396], [-0.642, 5.135, 10.396], [-0.883, 1.765, 10.396], [2.728, 9.95, 10.396], [-3.29, 10.431, 10.396], [-3.53, 7.061, 10.396], [-3.771, 3.691, 10.396], [-0.16, 11.875, 10.396], [-6.178, 12.357, 10.396], [-6.419, 8.987, 10.396], [-6.66, 5.617, 10.396], [-3.049, 13.801, 10.396], [-9.067, 14.282, 10.396], [-9.308, 10.912, 10.396], [-9.548, 7.542, 10.396], [-5.938, 15.727, 10.396], [-1.284, 10.271, 8.734], [-1.524, 6.901, 8.734], [-1.765, 3.53, 8.734], [1.846, 11.715, 8.734], [-4.172, 12.196, 8.734], [-4.413, 8.826, 8.734], [-4.654, 5.456, 8.734], [-1.043, 13.641, 8.734], [-7.061, 14.122, 8.734], [-7.302, 10.752, 8.734], [-7.542, 7.382, 8.734], [-3.932, 15.566, 8.734], [1.605, 8.345, 8.734], [1.364, 4.975, 8.734], [-10.431, 9.308, 8.734], [-6.82, 17.492, 8.734], [-0.401, 8.505, 7.062], [-0.642, 5.135, 7.062], [-0.883, 1.765, 7.062], [2.728, 9.95, 7.062], [-3.29, 10.431, 7.062], [-3.53, 7.061, 7.062], [-3.771, 3.691, 7.062], [-0.16, 11.875, 7.062], [-6.178, 12.357, 7.062], [-6.419, 8.987, 7.062], [-6.66, 5.617, 7.062], [-3.049, 13.801, 7.062], [-9.067, 14.282, 7.062], [-9.308, 10.912, 7.062], [-9.548, 7.542, 7.062], [-5.938, 15.727, 7.062]]}}, {"contact_thickness": "2 layers", "contact_strains": [0.0387, -0.0229], "area_A2": 178.01, "weight": 0.417, "values": {"electron_barrier_eV": 0.804, "hole_barrier_eV": 2.618, "work_function_of_slab_underside_eV": 5.606, "work_function_of_bare_top_face_eV": 5.574, "vacuum_level_change_on_adding_sheet_eV": -0.015, "rigid_work_of_separation_J_per_m2": 0.226, "spacing_between_outer_planes_A": 3.296}, "largest_force_eV_per_A": 0.032, "structure_from_learned_potential": {"cell_A": [[3.851, 11.554, 0.0], [-15.406, 0.0, 0.0], [0.0, 0.0, 32.442]], "symbols": ["Bi", "Cl", "Bi", "O", "O", "Cl", "Bi", "Cl", "Bi", "O", "O", "Cl", "Bi", "Cl", "Bi", "O", "O", "Cl", "Bi", "Cl", "Bi", "O", "O", "Cl", "Bi", "Cl", "Bi", "O", "O", "Cl", "Bi", "Cl", "Bi", "O", "O", "Cl", "Bi", "Cl", "Bi", "O", "O", "Cl", "Bi", "Cl", "Bi", "O", "O", "Cl", "Bi", "Cl", "Bi", "O", "O", "Cl", "Bi", "Cl", "Bi", "O", "O", "Cl", "Bi", "Cl", "Bi", "O", "O", "Cl", "Bi", "Cl", "Bi", "O", "O", "Cl", "Se", "Se", "Se", "Se", "Se", "Se", "Se", "Se", "Se", "Se", "Se", "Se", "Se", "Se", "Se", "Se", "Se", "Ta", "Ta", "Ta", "Ta", "Ta", "Ta", "Ta", "Ta", "Ta", "Ta", "Ta", "Ta", "Ta", "Ta", "Ta", "Ta", "Ta", "Se", "Se", "Se", "Se", "Se", "Se", "Se", "Se", "Se", "Se", "Se", "Se", "Se", "Se", "Se", "Se", "Se", "Se", "Se", "Se", "Se", "Se", "Se", "Se", "Se", "Se", "Se", "Se", "Se", "Se", "Se", "Se", "Se", "Se", "Ta", "Ta", "Ta", "Ta", "Ta", "Ta", "Ta", "Ta", "Ta", "Ta", "Ta", "Ta", "Ta", "Ta", "Ta", "Ta", "Ta", "Se", "Se", "Se", "Se", "Se", "Se", "Se", "Se", "Se", "Se", "Se", "Se", "Se", "Se", "Se", "Se", "Se"], "positions_A": [[-8.443, 9.413, 24.037], [-6.518, 11.332, 25.439], [-6.518, 11.331, 21.501], [-8.447, 11.335, 22.767], [-6.517, 9.41, 22.764], [-8.442, 9.398, 20.14], [-8.452, 13.256, 24.036], [-6.521, 15.184, 25.442], [-6.523, 15.185, 21.53], [-8.45, 15.189, 22.774], [-6.518, 13.259, 22.773], [-8.445, 13.28, 20.135], [-8.456, 17.109, 24.046], [-6.523, 19.04, 25.441], [-6.524, 19.034, 21.529], [-8.451, 19.038, 22.771], [-6.522, 17.112, 22.784], [-8.451, 17.142, 20.112], [-4.591, 9.409, 24.028], [-2.662, 11.332, 25.428], [-2.675, 11.342, 21.489], [-4.593, 11.334, 22.76], [-2.671, 9.408, 22.751], [-4.597, 9.399, 20.076], [-4.59, 13.26, 24.04], [-2.66, 15.183, 25.433], [-2.675, 15.19, 21.494], [-4.592, 15.184, 22.775], [-2.671, 13.259, 22.758], [-4.586, 13.235, 20.089], [-4.587, 17.114, 24.048], [-2.661, 19.036, 25.436], [-2.67, 19.034, 21.498], [-4.592, 19.034, 22.777], [-2.668, 17.111, 22.764], [-4.586, 17.085, 20.121], [-0.746, 9.409, 24.019], [1.18, 11.336, 25.426], [1.181, 11.323, 21.486], [-0.743, 11.334, 22.75], [1.183, 9.41, 22.754], [-0.744, 9.401, 20.08], [-0.741, 13.259, 24.019], [1.183, 15.185, 25.423], [1.178, 15.179, 21.483], [-0.742, 15.186, 22.75], [1.183, 13.26, 22.747], [-0.752, 13.268, 20.082], [-0.737, 17.111, 24.022], [1.186, 19.035, 25.424], [1.178, 19.044, 21.484], [-0.741, 19.038, 22.754], [1.181, 17.111, 22.745], [-0.752, 17.12, 20.077], [3.102, 9.41, 24.036], [5.03, 11.337, 25.437], [5.027, 11.333, 21.498], [3.105, 11.334, 22.756], [5.03, 9.411, 22.772], [3.104, 9.429, 20.089], [3.104, 13.261, 24.023], [5.027, 15.186, 25.433], [5.03, 15.185, 21.493], [3.105, 15.184, 22.749], [5.03, 13.261, 22.76], [3.116, 13.261, 20.072], [3.101, 17.112, 24.018], [5.027, 19.038, 25.432], [5.034, 19.03, 21.492], [3.106, 19.036, 22.75], [5.033, 17.113, 22.759], [3.111, 17.098, 20.076], [0.759, 10.259, 16.882], [0.537, 6.86, 16.87], [0.316, 3.458, 16.856], [0.092, 0.046, 16.839], [-2.46, 8.888, 16.893], [-2.672, 5.499, 16.868], [-2.88, 2.108, 16.889], [-5.426, 10.958, 16.843], [-5.651, 7.549, 16.863], [-5.876, 4.144, 16.881], [-6.096, 0.738, 16.892], [-8.558, 9.581, 16.754], [-8.805, 6.197, 16.767], [-9.042, 2.805, 16.793], [-11.697, 8.199, 16.789], [-11.928, 4.804, 16.764], [-12.169, 1.417, 16.754], [-1.285, 10.494, 15.266], [-1.5, 7.108, 15.246], [-1.725, 3.703, 15.237], [-1.957, 0.318, 15.233], [-4.471, 9.147, 15.232], [-4.705, 5.742, 15.242], [-4.918, 2.341, 15.263], [-7.395, 11.177, 15.121], [-7.618, 7.778, 15.138], [-7.851, 4.388, 15.163], [-8.09, 0.985, 15.203], [-10.589, 9.823, 15.14], [-10.811, 6.419, 15.112], [-11.027, 3.018, 15.105], [1.651, 8.47, 15.204], [1.419, 5.074, 15.185], [-14.222, 1.667, 15.169], [0.718, 10.28, 13.583], [0.487, 6.877, 13.557], [0.257, 3.476, 13.543], [0.021, 0.076, 13.526], [-2.429, 8.905, 13.597], [-2.664, 5.509, 13.594], [-2.901, 2.114, 13.593], [-5.349, 10.927, 13.532], [-5.57, 7.533, 13.552], [-5.803, 4.128, 13.571], [-6.04, 0.738, 13.594], [-8.561, 9.571, 13.48], [-8.771, 6.171, 13.485], [-8.981, 2.768, 13.505], [-11.76, 8.23, 13.498], [-11.986, 4.822, 13.48], [-12.206, 1.416, 13.479], [-0.453, 8.609, 10.302], [-0.68, 5.211, 10.302], [-0.906, 1.812, 10.302], [2.719, 9.968, 10.302], [-3.625, 7.25, 10.302], [-3.852, 3.852, 10.302], [-4.078, 0.453, 10.302], [-6.57, 9.289, 10.302], [-6.797, 5.89, 10.302], [-7.023, 2.492, 10.302], [-3.398, 10.648, 10.302], [-9.742, 7.93, 10.302], [-9.968, 4.531, 10.302], [-10.195, 1.133, 10.302], [-12.914, 6.57, 10.302], [-13.14, 3.172, 10.302], [-9.515, 11.328, 10.302], [-1.359, 10.422, 8.659], [-1.586, 7.023, 8.659], [-1.812, 3.625, 8.659], [-2.039, 0.227, 8.659], [-4.531, 9.062, 8.659], [-4.758, 5.664, 8.659], [-4.984, 2.266, 8.659], [-7.476, 11.101, 8.659], [-7.703, 7.703, 8.659], [-7.93, 4.305, 8.659], [-8.156, 0.906, 8.659], [-10.648, 9.742, 8.659], [-10.875, 6.344, 8.659], [-11.101, 2.945, 8.659], [1.586, 8.383, 8.659], [1.359, 4.984, 8.659], [-14.273, 1.586, 8.659], [-0.453, 8.609, 7.0], [-0.68, 5.211, 7.0], [-0.906, 1.812, 7.0], [2.719, 9.968, 7.0], [-3.625, 7.25, 7.0], [-3.852, 3.852, 7.0], [-4.078, 0.453, 7.0], [-6.57, 9.289, 7.0], [-6.797, 5.89, 7.0], [-7.023, 2.492, 7.0], [-3.398, 10.648, 7.0], [-9.742, 7.93, 7.0], [-9.968, 4.531, 7.0], [-10.195, 1.133, 7.0], [-12.914, 6.57, 7.0], [-13.14, 3.172, 7.0], [-9.515, 11.328, 7.0]]}, "structure_after_dft": {"cell_A": [[3.851, 11.554, 0.0], [-15.406, 0.0, 0.0], [0.0, 0.0, 32.442]], "symbols": ["Bi", "Cl", "Bi", "O", "O", "Cl", "Bi", "Cl", "Bi", "O", "O", "Cl", "Bi", "Cl", "Bi", "O", "O", "Cl", "Bi", "Cl", "Bi", "O", "O", "Cl", "Bi", "Cl", "Bi", "O", "O", "Cl", "Bi", "Cl", "Bi", "O", "O", "Cl", "Bi", "Cl", "Bi", "O", "O", "Cl", "Bi", "Cl", "Bi", "O", "O", "Cl", "Bi", "Cl", "Bi", "O", "O", "Cl", "Bi", "Cl", "Bi", "O", "O", "Cl", "Bi", "Cl", "Bi", "O", "O", "Cl", "Bi", "Cl", "Bi", "O", "O", "Cl", "Se", "Se", "Se", "Se", "Se", "Se", "Se", "Se", "Se", "Se", "Se", "Se", "Se", "Se", "Se", "Se", "Se", "Ta", "Ta", "Ta", "Ta", "Ta", "Ta", "Ta", "Ta", "Ta", "Ta", "Ta", "Ta", "Ta", "Ta", "Ta", "Ta", "Ta", "Se", "Se", "Se", "Se", "Se", "Se", "Se", "Se", "Se", "Se", "Se", "Se", "Se", "Se", "Se", "Se", "Se", "Se", "Se", "Se", "Se", "Se", "Se", "Se", "Se", "Se", "Se", "Se", "Se", "Se", "Se", "Se", "Se", "Se", "Ta", "Ta", "Ta", "Ta", "Ta", "Ta", "Ta", "Ta", "Ta", "Ta", "Ta", "Ta", "Ta", "Ta", "Ta", "Ta", "Ta", "Se", "Se", "Se", "Se", "Se", "Se", "Se", "Se", "Se", "Se", "Se", "Se", "Se", "Se", "Se", "Se", "Se"], "positions_A": [[-8.452, 9.4, 24.005], [-6.527, 11.323, 25.389], [-6.524, 11.323, 21.479], [-8.454, 11.325, 22.742], [-6.524, 9.398, 22.74], [-8.45, 9.388, 20.132], [-8.456, 13.25, 24.005], [-6.528, 15.176, 25.39], [-6.526, 15.176, 21.483], [-8.454, 15.18, 22.742], [-6.525, 13.25, 22.742], [-8.461, 13.265, 20.132], [-8.458, 17.103, 24.005], [-6.527, 19.029, 25.39], [-6.53, 19.031, 21.48], [-8.455, 19.032, 22.739], [-6.528, 17.102, 22.742], [-8.467, 17.128, 20.116], [-4.597, 9.396, 24.002], [-2.672, 11.323, 25.387], [-2.676, 11.327, 21.463], [-4.6, 11.322, 22.736], [-2.676, 9.398, 22.73], [-4.597, 9.392, 20.085], [-4.596, 13.25, 24.005], [-2.673, 15.174, 25.387], [-2.674, 15.177, 21.465], [-4.6, 15.173, 22.739], [-2.676, 13.248, 22.733], [-4.592, 13.227, 20.097], [-4.599, 17.103, 24.005], [-2.674, 19.026, 25.388], [-2.672, 19.025, 21.472], [-4.602, 19.025, 22.741], [-2.674, 17.1, 22.736], [-4.595, 17.076, 20.113], [-0.751, 9.401, 23.995], [1.172, 11.328, 25.387], [1.177, 11.324, 21.46], [-0.75, 11.325, 22.729], [1.175, 9.402, 22.732], [-0.745, 9.396, 20.084], [-0.748, 13.249, 23.994], [1.173, 15.178, 25.387], [1.176, 15.176, 21.459], [-0.749, 15.177, 22.73], [1.176, 13.253, 22.729], [-0.75, 13.256, 20.087], [-0.747, 17.099, 23.998], [1.176, 19.027, 25.387], [1.174, 19.028, 21.461], [-0.748, 19.027, 22.733], [1.175, 17.103, 22.728], [-0.752, 17.11, 20.083], [3.096, 9.401, 24.004], [5.026, 11.327, 25.389], [5.021, 11.328, 21.475], [3.099, 11.328, 22.734], [5.023, 9.401, 22.74], [3.092, 9.418, 20.088], [3.096, 13.254, 24.001], [5.024, 15.179, 25.389], [5.023, 15.179, 21.472], [3.098, 15.177, 22.733], [5.022, 13.252, 22.739], [3.098, 13.254, 20.078], [3.098, 17.106, 23.998], [5.023, 19.031, 25.388], [5.026, 19.03, 21.465], [3.1, 19.028, 22.73], [5.024, 17.105, 22.737], [3.103, 17.095, 20.082], [0.781, 10.312, 16.81], [0.549, 6.848, 16.851], [0.347, 3.481, 16.882], [0.136, 0.087, 16.784], [-2.432, 8.897, 16.89], [-2.63, 5.505, 16.835], [-2.85, 2.157, 16.834], [-5.368, 10.946, 16.839], [-5.599, 7.586, 16.832], [-5.845, 4.191, 16.77], [-6.05, 0.76, 16.823], [-8.522, 9.63, 16.721], [-8.749, 6.267, 16.734], [-9.0, 2.789, 16.778], [-11.682, 8.218, 16.726], [-11.908, 4.813, 16.794], [-12.13, 1.423, 16.727], [-1.314, 10.416, 15.192], [-1.477, 7.17, 15.193], [-1.617, 3.751, 15.188], [-1.914, 0.373, 15.178], [-4.403, 9.19, 15.164], [-4.611, 5.861, 15.182], [-4.882, 2.328, 15.192], [-7.295, 11.232, 15.084], [-7.538, 7.851, 15.097], [-7.947, 4.39, 15.124], [-8.082, 0.916, 15.147], [-10.544, 9.855, 15.103], [-10.789, 6.321, 15.094], [-11.004, 3.076, 15.087], [1.583, 8.434, 15.163], [1.46, 5.029, 15.149], [-14.162, 1.794, 15.132], [0.763, 10.319, 13.56], [0.515, 6.856, 13.503], [0.3, 3.499, 13.449], [0.085, 0.115, 13.505], [-2.402, 8.896, 13.486], [-2.618, 5.509, 13.547], [-2.857, 2.163, 13.547], [-5.311, 10.925, 13.437], [-5.541, 7.567, 13.479], [-5.797, 4.184, 13.577], [-6.009, 0.759, 13.543], [-8.527, 9.619, 13.454], [-8.732, 6.243, 13.467], [-8.962, 2.765, 13.464], [-11.731, 8.238, 13.516], [-11.956, 4.829, 13.42], [-12.161, 1.431, 13.458], [-0.453, 8.609, 10.384], [-0.68, 5.211, 10.384], [-0.906, 1.812, 10.384], [2.719, 9.968, 10.384], [-3.625, 7.25, 10.384], [-3.852, 3.852, 10.384], [-4.078, 0.453, 10.384], [-6.57, 9.289, 10.384], [-6.797, 5.89, 10.384], [-7.023, 2.492, 10.384], [-3.398, 10.648, 10.384], [-9.742, 7.93, 10.384], [-9.968, 4.531, 10.384], [-10.195, 1.133, 10.384], [-12.914, 6.57, 10.384], [-13.14, 3.172, 10.384], [-9.515, 11.328, 10.384], [-1.359, 10.422, 8.736], [-1.586, 7.023, 8.736], [-1.812, 3.625, 8.736], [-2.039, 0.227, 8.736], [-4.531, 9.062, 8.736], [-4.758, 5.664, 8.736], [-4.984, 2.266, 8.736], [-7.476, 11.101, 8.736], [-7.703, 7.703, 8.736], [-7.93, 4.305, 8.736], [-8.156, 0.906, 8.736], [-10.648, 9.742, 8.736], [-10.875, 6.344, 8.736], [-11.101, 2.945, 8.736], [1.586, 8.383, 8.736], [1.359, 4.984, 8.736], [-14.273, 1.586, 8.736], [-0.453, 8.609, 7.078], [-0.68, 5.211, 7.078], [-0.906, 1.812, 7.078], [2.719, 9.968, 7.078], [-3.625, 7.25, 7.078], [-3.852, 3.852, 7.078], [-4.078, 0.453, 7.078], [-6.57, 9.289, 7.078], [-6.797, 5.89, 7.078], [-7.023, 2.492, 7.078], [-3.398, 10.648, 7.078], [-9.742, 7.93, 7.078], [-9.968, 4.531, 7.078], [-10.195, 1.133, 7.078], [-12.914, 6.57, 7.078], [-13.14, 3.172, 7.078], [-9.515, 11.328, 7.078]]}}], "notes_on_the_results": {"notes": ["in the first cell, the contact's top layer has distorted, by up to 0.12 Å, as in a charge density wave that fits this cell or by the sheet's pull, while the slab's bottom was held flat, so the barriers include any change that this makes in the contact", "in the second cell, the contact's top layer has distorted, by up to 0.13 Å, as in a charge density wave that fits this cell or by the sheet's pull, while the slab's bottom was held flat, so the barriers include any change that this makes in the contact"]}, "run_times": ["starting structure from the learned potential PET-MAD, 2 runs (162 to 174 atoms): 78 to 83 s each on 16 vCPUs (AMD EPYC).", "r²SCAN+rVV10 relaxation in our DFT code, 4 runs (162 to 174 atoms): 725 to 5,896 s each on 60 vCPUs (AMD EPYC, Intel Xeon).", "r²SCAN+rVV10 single point in our DFT code, 2 runs (162 to 174 atoms): 358 to 425 s each on 60 vCPUs (AMD EPYC).", "r²SCAN+rVV10 single points on the whole and its two parts in our DFT code, 2 runs (162 to 174 atoms): 393 to 482 s each on 60 vCPUs (AMD EPYC).", "single point in r²SCAN+rVV10, in our DFT code (96 atoms): 323 s on 16 vCPUs (Intel Xeon).", "single point in r²SCAN+rVV10, in our DFT code (102 atoms): 252 s on 32 vCPUs (Intel Xeon).", "HSE06 run on the free sheet of BiOCl for its spin–orbit shifts, without the coupling, started from r²SCAN, in our DFT code (6 atoms): 737 s on 16 vCPUs (Intel Xeon).", "HSE06 run on the free sheet of BiOCl for its spin–orbit shifts, with the coupling, started from r²SCAN, in our DFT code (6 atoms): 1,462 s on 16 vCPUs (Intel Xeon)."]}